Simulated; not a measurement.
{"formula": "K2CaPuO6", "space_group": "Fm-3m", "property": "Bader charges", "method": {"name": "r²SCAN, with Bader's analysis of the density", "program": "our DFT code", "known_error": "In our tests on over 100 crystals, our DFT code's and VASP's mean charges of an element differed by 0.01 e in the median, and by about 0.3 e at most, in perchlorates, where our DFT code's match a calculation with all the electrons."}, "notes": ["A Bader charge is not an oxidation state: in a salt it's usually smaller, and in an alloy it also counts how the atoms share the space.", "Our own script averages the atoms' charges, and gives any maximum of the density on a bond between two like atoms of a non-metal or metalloid to those atoms.", "The values leave out spin–orbit coupling.", "The remaining notes are on the crystal's structure and ground state.", "The ground state's two gaps alone don't show whether spin–orbit coupling has inverted the bands.", "Where empty 5f levels set the gap, that in r²SCAN can be far narrower than a hybrid functional's, and we haven't tested it against measurement.", "With spin–orbit coupling a gap in r²SCAN is usually too narrow, unless the bands are inverted, so it needn't be nearer the real one than the gap without."], "structure": {"cell": {"a": 8.531}, "sites": [["K", "8c", 0.25, 0.25, 0.25], ["Ca", "4a", 0, 0, 0], ["Pu", "4b", 0.5, 0.5, 0.5], ["O", "24e", 0.2706, 0, 0]], "relaxed_in": "r²SCAN", "starting_structure": "a calculated one from the Alexandria database"}, "values": {"mean_charges_e": {"K": 0.87, "Ca": 1.61, "Pu": 2.82, "O": -1.03}, "mean_basin_volumes_Å3": {"K": 18.7, "Ca": 11.6, "Pu": 12.2, "O": 15.7}}, "ground_state": {"method": "r²SCAN", "program": "our DFT code", "energy_above_hull_meV_per_atom": 45, "magnetic_order": "none"}, "run_times": {"this_property": ["Our DFT code, r²SCAN single point with Bader charges (10 atoms, 6×6×6 k-mesh): 5 s on 4 vCPUs (AMD EPYC)."]}}